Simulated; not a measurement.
{"formula": "Y3BeCrS7", "space_group": "P6_3", "property": "altermagnetism and spin splitting", "method": {"name": "r²SCAN", "program": "dft", "known_error": "Its classing of a given order agreed with a second analysis for all 137 antiferromagnets in our tests, and r²SCAN overstated the largest splitting by 40% in the one metal that we set against photoemission (Yang et al., arXiv:2405.12575)."}, "notes": ["These values belong to the calculated collinear order, which may well not be the real one, and another order would have others.", "A mean splitting is over a k-mesh with points where symmetry allows no splitting, which in our tests made it typically 5% too low, and can hide most of a small one.", "The remaining notes are on the crystal's structure and ground state.", "r²SCAN can choose the wrong magnetic order, or give one to a crystal that really has none."], "caution": "Some of these results are doubtful; see the notes after them.", "values": {"is_altermagnet": true, "largest_spin_moment_within_a_sphere_μB": 2.63, "wave_type": "g", "mean_splitting_in_the_top_1_eV_of_filled_states_eV": 0.015, "mean_splitting_in_the_bottom_1_eV_of_empty_states_eV": 0.019, "largest_splitting_in_those_filled_states_eV": 0.088, "is_clearly_below_other_sorts_of_order": false, "best_other_order_less_best_altermagnet_meV_per_magnetic_atom": 0.0}, "structure": {"cell": {"a": 9.592, "c": 6.021}, "sites": [["Y", "6c", 0.1534, 0.3952, 0], ["Be", "2b", "1/3", "2/3", 0.4135], ["Cr", "2a", 0, 0, 0.3311], ["S", "2b", "1/3", "2/3", 0.7634], ["S", "6c", 0.0957, 0.2266, 0.5875], ["S", "6c", 0.1017, 0.5806, 0.279]], "relaxed_in": "r²SCAN", "starting_structure": "a calculated one from the Materials Project"}, "ground_state": {"method": "r²SCAN", "program": "dft", "energy_above_hull_meV_per_atom": 48, "magnetic_order": "antiferromagnetic"}, "notes_on_the_results": {"notes": ["In the calculated order, spins are opposed in all of the Cr–Cr pairs at 3.01 Å. The real crystal's pattern can be another.", "It is an altermagnet, of g-wave type. No translation or inversion takes one spin's atoms to the other's, but a sixfold screw rotation does. So the two spins' bands are split, with a sign that changes across four surfaces through Γ. Of the orders that were searched, the best that isn't an altermagnet lies within 0.5 meV per Cr of it, which is too close to rank. That compares the best order of each sort on the structure and k-points of the search's rougher runs, and so leaves out what each gains by relaxing. The two oppose about the same shares of the near pairs of spins, so a list of orders by those shares may show them as one. An order that alternates from cell to cell is no altermagnet. For each of the 3 distinct ways to double the cell, the one that is most like this order was also run, with no atom moved from this order's own relaxed structure. The lowest of those, which alternates across the (100) planes, lies within 0.5 meV per Cr of it, which is too close to rank. The energy that is given for the best other order counts the lowest of the doubled cells too.", "The splittings leave out spin–orbit coupling, and are between each band and the same band of the other spin at its k-point. The largest splitting found in the top 1 eV of the filled states is 0.088 eV, between −0.85 and −0.77 eV from the valence top, at a point near k = (0.4, 0.2, 0.43). Bands are paired in order of energy, which understates a splitting where they cross. Here k is in the reciprocal axes of the conventional cell.", "The remaining notes are on the crystal's structure and ground state.", "Without a U, the gap in r²SCAN of a compound with moments on an open d shell can be several times too narrow."]}, "run_times": {"this_property": ["r²SCAN single point, 3 runs (48 atoms, 48 k-points, spin-polarised): 32 s to 1.9 min each on 16 vCPUs (AMD EPYC), summing to 3.7 min."]}}